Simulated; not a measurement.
{"formula": "BaRh3", "space_group": "R-3m", "property": "electric field gradients and quadrupole couplings", "method": {"name": "r²SCAN", "program": "dft", "known_error": "In our tests on 74 crystals, 83 quadrupole couplings of various elements lay typically 10% from the measured ones, and within 25% four times in five, though small ones can be far off."}, "notes": ["The gradients are for atoms at rest. Vzz is the tensor's principal value of largest size. A coupling is the size of eQVzz/h, for the isotope's tabulated quadrupole moment Q (Stone, IAEA, INDC(NDS)-0833, 2021). A site's number counts its element's sites in the structure's order."], "caution": "Some of these results are doubtful; see the notes after them.", "structure": {"cell": {"a": 5.514, "c": 26.433}, "sites": [["Ba", "3a", 0, 0, 0], ["Ba", "6c", 0, 0, 0.1405], ["Rh", "3b", 0, 0, 0.5], ["Rh", "6c", 0, 0, 0.3301], ["Rh", "18h", 0.16, 0.84, 0.4113]], "relaxed_in": "r²SCAN", "starting_structure": "a calculated one from the Alexandria database"}, "values": {"sites": {"Ba1": {"Vzz_1e21_V_per_m2": 10.0, "asymmetry": 0.0, "Vzz_axis": "along c", "isotope": "137Ba", "quadrupole_coupling_size_MHz": 57.1, "highest_NQR_line_MHz": 28.5}, "Ba2": {"Vzz_1e21_V_per_m2": 0.31, "asymmetry": 0.0, "Vzz_axis": "along c", "isotope": "137Ba", "quadrupole_coupling_size_MHz": 1.74, "highest_NQR_line_MHz": 0.872}, "Rh1": {"Vzz_1e21_V_per_m2": -3.53, "asymmetry": 0.0}, "Rh2": {"Vzz_1e21_V_per_m2": -2.88, "asymmetry": 0.0}, "Rh3": {"Vzz_1e21_V_per_m2": 2.62, "asymmetry": 0.05}}}, "ground_state": {"method": "r²SCAN", "program": "dft", "energy_above_hull_meV_per_atom": 73, "magnetic_order": "none"}, "notes_on_the_results": {"notes": ["At Ba2, a coarser mesh of k-points changes the gradient by 15%.", "At Rh1, Rh2 and Rh3, a coarser mesh of k-points may change the gradient by up to a quarter, or by 0.04 × 10²¹ V/m² where it is small."]}, "run_times": {"this_property": ["r²SCAN single point with electric field gradients (12 atoms, 864 k-points): 16 s on 16 vCPUs (Intel Xeon).", "r²SCAN single point with electric field gradients (12 atoms, 500 k-points): 33 s on 4 vCPUs (Intel Xeon).", "Together these used 6.5 vCPU-minutes."]}}